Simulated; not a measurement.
{"material": "amorphous Dy₀.₆In₀.₄O₁.₅ on 4H-SiC", "family": "amorphous insulators on GaN and silicon carbide", "design": {"channel": "4H-SiC", "host": "Dy", "guest": "In", "share": 0.4, "nitrogen": 0}, "what": "one periodic stack of amorphous Dy₀.₆In₀.₄O₁.₅ and 4H-SiC(0001), with two interfaces", "formula": "Dy24In16C120H24O72Si120", "method": "Quenched from the melt with the learned potential PET-MAD, and partly relaxed in r²SCAN (our DFT code) with the channel's inner planes held. The barriers use this stack's line-up, HSE06 edges for the channel, and dielectric-dependent PBE0 edges for the vibrating glass. The channel is two mirrored halves, whose backs are capped with hydrogen and face each other across a gap.", "check_against_measurements": {"summary": "Barriers for holes were compared with 18 photoemission values from three groups, mostly of simple oxides on GaN. A change of insulator within one group's values was 0.63 eV off, against 1.03 eV for predicting no change, but among the metal oxides alone it was hardly better than predicting no change. Barriers for electrons failed the same check (1.6 eV off, no better than no change), and oxynitrides, the interface's own dipole and the other properties are unchecked.", "properties": {"barrier for holes": {"bar": "missed, with an error in a change of 0.63 eV, where 0.5 was allowed and predicting no change gives 1.03", "least_change_taken_as_resolved": "0.65 eV"}}, "failed": {"barrier for electrons": "an error in a change of 1.63 eV, against a bar of 0.50 and 1.60 for predicting no change"}}, "known_limit": "Against 12 measured cases on GaN and SiC, ten of this method's conduction edges were within about 0.8 eV, as often high as low. MgO's was about 3 eV too low, and that of an oxide of Al and Ti 1.5 eV too high. So a change in the barrier for electrons between insulators was no better than predicting none. Where our DFT code holds a lanthanide's 4f shell in the core, it uses pslibrary's PAW files with an added f projector. That projector was set by agreement with VASP, so a repeat in VASP isn't wholly independent.", "caveats": ["The learned potential treated Dy as Y. DFT has Dy with its 4f shell in the core, so the edges leave out any 4f levels.", "By our own rule, a cell is partly crystallised if its cations' strongest Bragg peak is over half a perfect crystal's. Glassy ones have 0.15 to 0.4 of it, and some lie between.", "The hybrid's gaps of these glasses can miss those of real films by about 2 eV either way. Silica's is 9.9 eV against a measured 8.9 (Afanas'ev and Stesmans, 2000), and MgO's barriers on GaN are 2.3 eV for holes and 0.1 for electrons, against a measured 1.2 and 2.8 (Supardan and colleagues, 2019)."], "quench_ps": 13.8, "partly_crystallised": false, "strongest_bragg_peak_of_the_cations": 0.256, "barriers_ev": {"electrons": -1.222, "holes": 2.155}, "r2scan_gap_at_one_k_point_ev": 1.418, "largest_force_left_ev_angstrom": 0.946, "structure_from_learned_potential": {"lattice_angstrom": [[9.228, 5.328, 0.0], [-9.228, 5.328, 0.0], [0.0, 0.0, 46.361]], "sites_fractional": [["Si", 0.9951, 0.4978, 0.5913], ["Si", 0.1657, 0.829, 0.5924], ["Si", 0.9987, 0.9991, 0.5914], ["Si", 0.1639, 0.3294, 0.5918], ["Si", 0.3307, 0.6623, 0.5921], ["Si", 0.329, 0.1615, 0.5913], ["Si", 0.4955, 0.4936, 0.5914], ["Si", 0.6668, 0.832, 0.5933], ["Si", 0.5008, 0.0021, 0.5913], ["Si", 0.665, 0.3333, 0.591], ["Si", 0.8293, 0.6663, 0.5932], ["Si", 0.8324, 0.1664, 0.5929], ["C", 0.1654, 0.6634, 0.578], ["C", 0.3318, 0.9965, 0.5775], ["C", 0.1647, 0.1642, 0.5774], ["C", 0.3309, 0.4977, 0.5777], ["C", 0.499, 0.8319, 0.5791], ["C", 0.4966, 0.3286, 0.5773], ["C", 0.6637, 0.6652, 0.5783], ["C", 0.8312, 0.9984, 0.5783], ["C", 0.6668, 0.1671, 0.5777], ["C", 0.8306, 0.5008, 0.5777], ["C", 0.9986, 0.8312, 0.5785], ["C", 0.9976, 0.3318, 0.5778], ["Si", 0.1665, 0.6661, 0.5373], ["Si", 0.3329, 0.9993, 0.5371], ["Si", 0.1662, 0.1662, 0.537], ["Si", 0.3327, 0.4998, 0.5372], ["Si", 0.4999, 0.8328, 0.5376], ["Si", 0.4993, 0.3324, 0.537], ["Si", 0.6664, 0.6668, 0.5376], ["Si", 0.8328, 0.9996, 0.5375], ["Si", 0.667, 0.1669, 0.5372], ["Si", 0.8328, 0.5005, 0.5372], ["Si", 0.9995, 0.8327, 0.5376], ["Si", 0.9993, 0.3329, 0.5373], ["C", 0.1667, 0.5, 0.5233], ["C", 0.3333, 0.8333, 0.5233], ["C", 0.1667, 1.0, 0.5233], ["C", 0.3333, 0.3333, 0.5233], ["C", 0.5, 0.6667, 0.5233], ["C", 0.5, 0.1667, 0.5233], ["C", 0.6667, 0.5, 0.5233], ["C", 0.8333, 0.8333, 0.5233], ["C", 0.6667, 1.0, 0.5233], ["C", 0.8333, 0.3333, 0.5233], ["C", 0.0, 0.6667, 0.5233], ["C", 0.0, 0.1667, 0.5233], ["Si", 0.1667, 0.5, 0.4825], ["Si", 0.3333, 0.8333, 0.4825], ["Si", 0.1667, 1.0, 0.4825], ["Si", 0.3333, 0.3333, 0.4825], ["Si", 0.5, 0.6667, 0.4825], ["Si", 0.5, 0.1667, 0.4825], ["Si", 0.6667, 0.5, 0.4825], ["Si", 0.8333, 0.8333, 0.4825], ["Si", 0.6667, 1.0, 0.4825], ["Si", 0.8333, 0.3333, 0.4825], ["Si", 0.0, 0.6667, 0.4825], ["Si", 0.0, 0.1667, 0.4825], ["C", 0.1667, 0.6667, 0.4689], ["C", 0.3333, 0.0, 0.4689], ["C", 0.1667, 0.1667, 0.4689], ["C", 0.3333, 0.5, 0.4689], ["C", 0.5, 0.8333, 0.4689], ["C", 0.5, 0.3333, 0.4689], ["C", 0.6667, 0.6667, 0.4689], ["C", 0.8333, 0.0, 0.4689], ["C", 0.6667, 0.1667, 0.4689], ["C", 0.8333, 0.5, 0.4689], ["C", 0.0, 0.8333, 0.4689], ["C", 0.0, 0.3333, 0.4689], ["Si", 0.1667, 0.6667, 0.4282], ["Si", 0.3333, 0.0, 0.4282], ["Si", 0.1667, 0.1667, 0.4282], ["Si", 0.3333, 0.5, 0.4282], ["Si", 0.5, 0.8333, 0.4282], ["Si", 0.5, 0.3333, 0.4282], ["Si", 0.6667, 0.6667, 0.4282], ["Si", 0.8333, 0.0, 0.4282], ["Si", 0.6667, 0.1667, 0.4282], ["Si", 0.8333, 0.5, 0.4282], ["Si", 0.0, 0.8333, 0.4282], ["Si", 0.0, 0.3333, 0.4282], ["C", 1.0, 0.5, 0.4147], ["C", 0.1667, 0.8333, 0.4147], ["C", 0.0, 0.0, 0.4147], ["C", 0.1667, 0.3333, 0.4147], ["C", 0.3333, 0.6667, 0.4147], ["C", 0.3333, 0.1667, 0.4147], ["C", 0.5, 0.5, 0.4147], ["C", 0.6667, 0.8333, 0.4147], ["C", 0.5, 1.0, 0.4147], ["C", 0.6667, 0.3333, 0.4147], ["C", 0.8333, 0.6667, 0.4147], ["C", 0.8333, 0.1667, 0.4147], ["Si", 1.0, 0.5, 0.3739], ["Si", 0.1667, 0.8333, 0.3739], ["Si", 0.0, 0.0, 0.3739], ["Si", 0.1667, 0.3333, 0.3739], ["Si", 0.3333, 0.6667, 0.3739], ["Si", 0.3333, 0.1667, 0.3739], ["Si", 0.5, 0.5, 0.3739], ["Si", 0.6667, 0.8333, 0.3739], ["Si", 0.5, 1.0, 0.3739], ["Si", 0.6667, 0.3333, 0.3739], ["Si", 0.8333, 0.6667, 0.3739], ["Si", 0.8333, 0.1667, 0.3739], ["C", 0.1667, 0.6667, 0.3603], ["C", 0.3333, 0.0, 0.3603], ["C", 0.1667, 0.1667, 0.3603], ["C", 0.3333, 0.5, 0.3603], ["C", 0.5, 0.8333, 0.3603], ["C", 0.5, 0.3333, 0.3603], ["C", 0.6667, 0.6667, 0.3603], ["C", 0.8333, 0.0, 0.3603], ["C", 0.6667, 0.1667, 0.3603], ["C", 0.8333, 0.5, 0.3603], ["C", 0.0, 0.8333, 0.3603], ["C", 0.0, 0.3333, 0.3603], ["H", 0.1667, 0.6667, 0.3372], ["H", 0.3333, 0.0, 0.3372], ["H", 0.1667, 0.1667, 0.3372], ["H", 0.3333, 0.5, 0.3372], ["H", 0.5, 0.8333, 0.3372], ["H", 0.5, 0.3333, 0.3372], ["H", 0.6667, 0.6667, 0.3372], ["H", 0.8333, 0.0, 0.3372], ["H", 0.6667, 0.1667, 0.3372], ["H", 0.8333, 0.5, 0.3372], ["H", 0.0, 0.8333, 0.3372], ["H", 0.0, 0.3333, 0.3372], ["Si", 0.0025, 0.5039, 0.0006], ["Si", 0.1712, 0.8359, 0.9997], ["Si", 0.0023, 0.0012, 0.9988], ["Si", 0.1683, 0.339, 0.0009], ["Si", 0.3422, 0.6767, 0.9994], ["Si", 0.3361, 0.1702, 0.9994], ["Si", 0.5015, 0.5019, 0.9985], ["Si", 0.6696, 0.8354, 0.0007], ["Si", 0.5033, 0.0084, 0.0009], ["Si", 0.6699, 0.3384, 0.9984], ["Si", 0.8359, 0.6716, 0.9985], ["Si", 0.8306, 0.1655, 0.0007], ["C", 0.1709, 0.6694, 0.0135], ["C", 0.3346, 0.0036, 0.0139], ["C", 0.1684, 0.1696, 0.0129], ["C", 0.3369, 0.506, 0.0133], ["C", 0.5054, 0.8407, 0.0139], ["C", 0.5025, 0.336, 0.013], ["C", 0.6682, 0.668, 0.0132], ["C", 0.8364, 0.0014, 0.0137], ["C", 0.669, 0.1729, 0.0142], ["C", 0.8352, 0.5044, 0.0129], ["C", 0.003, 0.8356, 0.0131], ["C", 0.999, 0.3347, 0.0138], ["Si", 0.1675, 0.6671, 0.0541], ["Si", 0.3333, 0.0007, 0.0542], ["Si", 0.1669, 0.1668, 0.0538], ["Si", 0.3343, 0.5013, 0.0539], ["Si", 0.5008, 0.8345, 0.0543], ["Si", 0.5005, 0.3337, 0.0537], ["Si", 0.6669, 0.6665, 0.0539], ["Si", 0.8341, 0.0001, 0.0542], ["Si", 0.6669, 0.1681, 0.0543], ["Si", 0.8332, 0.5007, 0.0538], ["Si", 0.0003, 0.8335, 0.0538], ["Si", 0.9996, 0.3335, 0.0543], ["C", 0.1667, 0.5, 0.0678], ["C", 0.3333, 0.8333, 0.0678], ["C", 0.1667, 1.0, 0.0678], ["C", 0.3333, 0.3333, 0.0678], ["C", 0.5, 0.6667, 0.0678], ["C", 0.5, 0.1667, 0.0678], ["C", 0.6667, 0.5, 0.0678], ["C", 0.8333, 0.8333, 0.0678], ["C", 0.6667, 1.0, 0.0678], ["C", 0.8333, 0.3333, 0.0678], ["C", 0.0, 0.6667, 0.0678], ["C", 0.0, 0.1667, 0.0678], ["Si", 0.1667, 0.5, 0.1086], ["Si", 0.3333, 0.8333, 0.1086], ["Si", 0.1667, 1.0, 0.1086], ["Si", 0.3333, 0.3333, 0.1086], ["Si", 0.5, 0.6667, 0.1086], ["Si", 0.5, 0.1667, 0.1086], ["Si", 0.6667, 0.5, 0.1086], ["Si", 0.8333, 0.8333, 0.1086], ["Si", 0.6667, 1.0, 0.1086], ["Si", 0.8333, 0.3333, 0.1086], ["Si", 0.0, 0.6667, 0.1086], ["Si", 0.0, 0.1667, 0.1086], ["C", 0.1667, 0.6667, 0.1222], ["C", 0.3333, 0.0, 0.1222], ["C", 0.1667, 0.1667, 0.1222], ["C", 0.3333, 0.5, 0.1222], ["C", 0.5, 0.8333, 0.1222], ["C", 0.5, 0.3333, 0.1222], ["C", 0.6667, 0.6667, 0.1222], ["C", 0.8333, 0.0, 0.1222], ["C", 0.6667, 0.1667, 0.1222], ["C", 0.8333, 0.5, 0.1222], ["C", 0.0, 0.8333, 0.1222], ["C", 0.0, 0.3333, 0.1222], ["Si", 0.1667, 0.6667, 0.1629], ["Si", 0.3333, 0.0, 0.1629], ["Si", 0.1667, 0.1667, 0.1629], ["Si", 0.3333, 0.5, 0.1629], ["Si", 0.5, 0.8333, 0.1629], ["Si", 0.5, 0.3333, 0.1629], ["Si", 0.6667, 0.6667, 0.1629], ["Si", 0.8333, 0.0, 0.1629], ["Si", 0.6667, 0.1667, 0.1629], ["Si", 0.8333, 0.5, 0.1629], ["Si", 0.0, 0.8333, 0.1629], ["Si", 0.0, 0.3333, 0.1629], ["C", 1.0, 0.5, 0.1764], ["C", 0.1667, 0.8333, 0.1764], ["C", 0.0, 0.0, 0.1764], ["C", 0.1667, 0.3333, 0.1764], ["C", 0.3333, 0.6667, 0.1764], ["C", 0.3333, 0.1667, 0.1764], ["C", 0.5, 0.5, 0.1764], ["C", 0.6667, 0.8333, 0.1764], ["C", 0.5, 1.0, 0.1764], ["C", 0.6667, 0.3333, 0.1764], ["C", 0.8333, 0.6667, 0.1764], ["C", 0.8333, 0.1667, 0.1764], ["Si", 1.0, 0.5, 0.2172], ["Si", 0.1667, 0.8333, 0.2172], ["Si", 0.0, 0.0, 0.2172], ["Si", 0.1667, 0.3333, 0.2172], ["Si", 0.3333, 0.6667, 0.2172], ["Si", 0.3333, 0.1667, 0.2172], ["Si", 0.5, 0.5, 0.2172], ["Si", 0.6667, 0.8333, 0.2172], ["Si", 0.5, 1.0, 0.2172], ["Si", 0.6667, 0.3333, 0.2172], ["Si", 0.8333, 0.6667, 0.2172], ["Si", 0.8333, 0.1667, 0.2172], ["C", 0.1667, 0.6667, 0.2308], ["C", 0.3333, 0.0, 0.2308], ["C", 0.1667, 0.1667, 0.2308], ["C", 0.3333, 0.5, 0.2308], ["C", 0.5, 0.8333, 0.2308], ["C", 0.5, 0.3333, 0.2308], ["C", 0.6667, 0.6667, 0.2308], ["C", 0.8333, 0.0, 0.2308], ["C", 0.6667, 0.1667, 0.2308], ["C", 0.8333, 0.5, 0.2308], ["C", 0.0, 0.8333, 0.2308], ["C", 0.0, 0.3333, 0.2308], ["H", 0.1667, 0.6667, 0.2539], ["H", 0.3333, 0.0, 0.2539], ["H", 0.1667, 0.1667, 0.2539], ["H", 0.3333, 0.5, 0.2539], ["H", 0.5, 0.8333, 0.2539], ["H", 0.5, 0.3333, 0.2539], ["H", 0.6667, 0.6667, 0.2539], ["H", 0.8333, 0.0, 0.2539], ["H", 0.6667, 0.1667, 0.2539], ["H", 0.8333, 0.5, 0.2539], ["H", 0.0, 0.8333, 0.2539], ["H", 0.0, 0.3333, 0.2539], ["Dy", 0.2553, 0.4285, 0.8228], ["O", 0.8203, 0.6637, 0.6284], ["O", 0.154, 0.2629, 0.8579], ["O", 0.1706, 0.8256, 0.6273], ["O", 0.9943, 0.9503, 0.9047], ["Dy", 0.4102, 0.6607, 0.7217], ["Dy", 0.8506, 0.6155, 0.8017], ["O", 0.1809, 0.8354, 0.9648], ["O", 0.6722, 0.3413, 0.9017], ["O", 0.8536, 0.392, 0.7445], ["O", 0.5122, 0.8287, 0.8572], ["O", 0.0789, 0.2489, 0.9124], ["In", 0.5512, 0.8951, 0.9383], ["O", 0.0615, 0.7458, 0.9126], ["O", 0.6645, 0.335, 0.6264], ["In", 0.5224, 0.1948, 0.9326], ["In", 0.1608, 0.9546, 0.8121], ["O", 0.9887, 0.4592, 0.9108], ["O", 0.67, 0.1171, 0.7838], ["O", 0.142, 0.8471, 0.7364], ["O", 0.1678, 0.1201, 0.7374], ["O", 0.5479, 0.8063, 0.6838], ["In", 0.8162, 0.8383, 0.9336], ["In", 0.8518, 0.2733, 0.7067], ["O", 0.1713, 0.5462, 0.847], ["Dy", 0.1292, 0.4604, 0.655], ["O", 0.434, 0.8947, 0.7377], ["O", 0.3993, 0.4451, 0.7378], ["O", 0.3605, 0.7038, 0.9645], ["O", 0.3281, 0.656, 0.6284], ["O", 0.6678, 0.5431, 0.6877], ["Dy", 0.1808, 0.6573, 0.9341], ["In", 0.9708, 0.3051, 0.9415], ["Dy", 0.3395, 0.0411, 0.7222], ["O", 0.9788, 0.9464, 0.6878], ["Dy", 0.3068, 0.7726, 0.8343], ["O", 0.3222, 0.5126, 0.6839], ["In", 0.2644, 0.7858, 0.769], ["O", 0.3438, 0.2009, 0.9089], ["O", 0.8318, 0.161, 0.6277], ["Dy", 0.6141, 0.681, 0.8642], ["O", 0.8545, 0.5937, 0.8525], ["Dy", 0.218, 0.284, 0.7025], ["O", 0.3003, 0.5564, 0.9119], ["O", 0.0068, 0.2473, 0.6828], ["Dy", 0.9478, 0.0893, 0.8772], ["O", 0.8341, 0.677, 0.9633], ["O", 0.8424, 0.652, 0.7456], ["Dy", 0.0117, 0.6085, 0.7276], ["Dy", 0.5647, 0.6283, 0.6593], ["Dy", 0.9611, 0.9008, 0.7369], ["O", 0.5094, 0.0252, 0.9659], ["Dy", 0.8983, 0.2797, 0.7795], ["O", 0.325, 0.1799, 0.6854], ["Dy", 0.4989, 0.1832, 0.6565], ["O", 0.7116, 0.9324, 0.9069], ["O", 0.0987, 0.712, 0.8011], ["O", 0.6766, 0.3466, 0.9629], ["O", 0.321, 0.1464, 0.6263], ["O", 0.1632, 0.3464, 0.966], ["Dy", 0.6329, 0.4494, 0.7329], ["O", 0.4498, 0.4635, 0.8538], ["Dy", 0.1691, 0.9867, 0.933], ["In", 0.419, 0.8399, 0.6545], ["Dy", 0.548, 0.2139, 0.7975], ["O", 0.6694, 0.8334, 0.6291], ["In", 0.1326, 0.4269, 0.8832], ["O", 0.9867, 0.4989, 0.6264], ["In", 0.6433, 0.9736, 0.7523], ["O", 0.4681, 0.2218, 0.7524], ["O", 0.8167, 0.1524, 0.9658], ["O", 0.7102, 0.7211, 0.82], ["In", 0.5592, 0.6387, 0.7863], ["O", 0.6699, 0.8351, 0.9653], ["O", 0.0048, 0.5045, 0.9651], ["O", 0.2118, 0.9107, 0.8542], ["O", 0.16, 0.3262, 0.6263], ["O", 0.4916, 0.4932, 0.9639], ["O", 0.3828, 0.6523, 0.802], ["O", 0.3351, 0.1687, 0.9639], ["In", 0.7687, 0.3672, 0.8575], ["O", 0.9998, 1.0, 0.6269], ["In", 0.9968, 0.7932, 0.873], ["O", 0.8468, 0.1172, 0.7367], ["Dy", 0.8574, 0.0209, 0.6575], ["O", 0.508, 0.0146, 0.6268], ["O", 0.9818, 0.5046, 0.6864], ["Dy", 0.3617, 0.2299, 0.8609], ["O", 0.3113, 0.1975, 0.8109], ["O", 0.3451, 0.954, 0.6777], ["O", 0.8159, 0.199, 0.8676], ["O", 0.4891, 0.4804, 0.6258], ["O", 0.7395, 0.6671, 0.9031], ["Dy", 0.3247, 0.3817, 0.9327], ["Dy", 0.8221, 0.5335, 0.9259], ["O", 0.9829, 0.8942, 0.7857], ["In", 0.8484, 0.9576, 0.809], ["O", 0.9652, 0.9391, 0.846], ["Dy", 0.1519, 0.9743, 0.6564], ["O", 0.2038, 0.6068, 0.7424], ["O", 0.5463, 0.1891, 0.8484], ["O", 0.4665, 0.9942, 0.9105], ["O", 0.6213, 0.7672, 0.7496], ["O", 0.6724, 0.2754, 0.6898], ["O", 0.36, 0.957, 0.7995], ["Dy", 0.814, 0.4999, 0.6571], ["O", 0.0025, 0.9919, 0.9635], ["In", 0.5983, 0.0371, 0.8731], ["In", 0.292, 0.2702, 0.7684], ["O", 0.1282, 0.3164, 0.7855], ["O", 0.8012, 0.3825, 0.8102], ["O", 0.6086, 0.4721, 0.7839]]}, "structure_after_r2scan": {"lattice_angstrom": [[9.228, 5.328, 0.0], [-9.228, 5.328, 0.0], [0.0, 0.0, 46.361]], "sites_fractional": [["Si", 0.9956, 0.4979, 0.5906], ["Si", 0.1645, 0.8277, 0.5916], ["Si", 0.999, 0.9977, 0.5902], ["Si", 0.1615, 0.3276, 0.5913], ["Si", 0.3283, 0.6608, 0.5913], ["Si", 0.3273, 0.1598, 0.591], ["Si", 0.4925, 0.4926, 0.5915], ["Si", 0.665, 0.8342, 0.5916], ["Si", 0.4993, 0.0018, 0.5903], ["Si", 0.6632, 0.332, 0.5906], ["Si", 0.828, 0.6659, 0.5924], ["Si", 0.8309, 0.169, 0.5909], ["C", 0.1642, 0.6631, 0.5777], ["C", 0.3303, 0.9959, 0.5774], ["C", 0.1642, 0.1638, 0.5773], ["C", 0.3292, 0.4963, 0.5779], ["C", 0.4968, 0.8315, 0.5789], ["C", 0.4953, 0.3286, 0.5779], ["C", 0.6619, 0.6649, 0.5788], ["C", 0.8318, 0.9997, 0.5782], ["C", 0.6647, 0.167, 0.5772], ["C", 0.8296, 0.5002, 0.5783], ["C", 0.997, 0.8295, 0.5784], ["C", 0.9979, 0.3329, 0.5774], ["Si", 0.1663, 0.6658, 0.5368], ["Si", 0.3325, 0.9991, 0.5368], ["Si", 0.1664, 0.1663, 0.5367], ["Si", 0.3322, 0.4992, 0.537], ["Si", 0.499, 0.8326, 0.5371], ["Si", 0.4987, 0.332, 0.5369], ["Si", 0.6657, 0.6662, 0.5373], ["Si", 0.833, 0.9998, 0.537], ["Si", 0.6662, 0.1669, 0.5366], ["Si", 0.8325, 0.5001, 0.537], ["Si", 0.9992, 0.8321, 0.5371], ["Si", 0.9997, 0.3333, 0.5368], ["C", 0.1667, 0.5, 0.5233], ["C", 0.3333, 0.8333, 0.5233], ["C", 0.1667, 1.0, 0.5233], ["C", 0.3333, 0.3333, 0.5233], ["C", 0.5, 0.6667, 0.5233], ["C", 0.5, 0.1667, 0.5233], ["C", 0.6667, 0.5, 0.5233], ["C", 0.8333, 0.8333, 0.5233], ["C", 0.6667, 1.0, 0.5233], ["C", 0.8333, 0.3333, 0.5233], ["C", 0.0, 0.6667, 0.5233], ["C", 0.0, 0.1667, 0.5233], ["Si", 0.1667, 0.5, 0.4825], ["Si", 0.3333, 0.8333, 0.4825], ["Si", 0.1667, 1.0, 0.4825], ["Si", 0.3333, 0.3333, 0.4825], ["Si", 0.5, 0.6667, 0.4825], ["Si", 0.5, 0.1667, 0.4825], ["Si", 0.6667, 0.5, 0.4825], ["Si", 0.8333, 0.8333, 0.4825], ["Si", 0.6667, 1.0, 0.4825], ["Si", 0.8333, 0.3333, 0.4825], ["Si", 0.0, 0.6667, 0.4825], ["Si", 0.0, 0.1667, 0.4825], ["C", 0.1667, 0.6667, 0.4689], ["C", 0.3333, 0.0, 0.4689], ["C", 0.1667, 0.1667, 0.4689], ["C", 0.3333, 0.5, 0.4689], ["C", 0.5, 0.8333, 0.4689], ["C", 0.5, 0.3333, 0.4689], ["C", 0.6667, 0.6667, 0.4689], ["C", 0.8333, 0.0, 0.4689], ["C", 0.6667, 0.1667, 0.4689], ["C", 0.8333, 0.5, 0.4689], ["C", 0.0, 0.8333, 0.4689], ["C", 0.0, 0.3333, 0.4689], ["Si", 0.1667, 0.6667, 0.4282], ["Si", 0.3333, 0.0, 0.4282], ["Si", 0.1667, 0.1667, 0.4282], ["Si", 0.3333, 0.5, 0.4282], ["Si", 0.5, 0.8333, 0.4282], ["Si", 0.5, 0.3333, 0.4282], ["Si", 0.6667, 0.6667, 0.4282], ["Si", 0.8333, 0.0, 0.4282], ["Si", 0.6667, 0.1667, 0.4282], ["Si", 0.8333, 0.5, 0.4282], ["Si", 0.0, 0.8333, 0.4282], ["Si", 0.0, 0.3333, 0.4282], ["C", 1.0, 0.5, 0.4147], ["C", 0.1667, 0.8333, 0.4147], ["C", 0.0, 0.0, 0.4147], ["C", 0.1667, 0.3333, 0.4147], ["C", 0.3333, 0.6667, 0.4147], ["C", 0.3333, 0.1667, 0.4147], ["C", 0.5, 0.5, 0.4147], ["C", 0.6667, 0.8333, 0.4147], ["C", 0.5, 1.0, 0.4147], ["C", 0.6667, 0.3333, 0.4147], ["C", 0.8333, 0.6667, 0.4147], ["C", 0.8333, 0.1667, 0.4147], ["Si", 1.0, 0.5, 0.3739], ["Si", 0.1667, 0.8333, 0.3739], ["Si", 0.0, 0.0, 0.3739], ["Si", 0.1667, 0.3333, 0.3739], ["Si", 0.3333, 0.6667, 0.3739], ["Si", 0.3333, 0.1667, 0.3739], ["Si", 0.5, 0.5, 0.3739], ["Si", 0.6667, 0.8333, 0.3739], ["Si", 0.5, 1.0, 0.3739], ["Si", 0.6667, 0.3333, 0.3739], ["Si", 0.8333, 0.6667, 0.3739], ["Si", 0.8333, 0.1667, 0.3739], ["C", 0.1667, 0.6667, 0.3603], ["C", 0.3333, 0.0, 0.3603], ["C", 0.1667, 0.1667, 0.3603], ["C", 0.3333, 0.5, 0.3603], ["C", 0.5, 0.8333, 0.3603], ["C", 0.5, 0.3333, 0.3603], ["C", 0.6667, 0.6667, 0.3603], ["C", 0.8333, 0.0, 0.3603], ["C", 0.6667, 0.1667, 0.3603], ["C", 0.8333, 0.5, 0.3603], ["C", 0.0, 0.8333, 0.3603], ["C", 0.0, 0.3333, 0.3603], ["H", 0.1667, 0.6667, 0.3372], ["H", 0.3333, 0.0, 0.3372], ["H", 0.1667, 0.1667, 0.3372], ["H", 0.3333, 0.5, 0.3372], ["H", 0.5, 0.8333, 0.3372], ["H", 0.5, 0.3333, 0.3372], ["H", 0.6667, 0.6667, 0.3372], ["H", 0.8333, 0.0, 0.3372], ["H", 0.6667, 0.1667, 0.3372], ["H", 0.8333, 0.5, 0.3372], ["H", 0.0, 0.8333, 0.3372], ["H", 0.0, 0.3333, 0.3372], ["Si", 0.001, 0.5039, 0.0006], ["Si", 0.1703, 0.8359, 0.9997], ["Si", 0.0019, 0.0013, 0.9988], ["Si", 0.1681, 0.3392, 0.001], ["Si", 0.3417, 0.6762, 0.9995], ["Si", 0.3353, 0.1703, 0.9994], ["Si", 0.5012, 0.5019, 0.9984], ["Si", 0.6694, 0.8349, 0.0009], ["Si", 0.5026, 0.0094, 0.0012], ["Si", 0.6695, 0.3382, 0.9988], ["Si", 0.8351, 0.6717, 0.9987], ["Si", 0.8296, 0.1646, 0.0005], ["C", 0.1702, 0.6691, 0.013], ["C", 0.3336, 0.0036, 0.0136], ["C", 0.1679, 0.17, 0.0125], ["C", 0.3367, 0.5058, 0.013], ["C", 0.5052, 0.8411, 0.0135], ["C", 0.502, 0.3359, 0.0126], ["C", 0.6677, 0.6677, 0.013], ["C", 0.8361, 0.0012, 0.0133], ["C", 0.6689, 0.1728, 0.014], ["C", 0.8348, 0.5047, 0.0126], ["C", 0.0026, 0.8358, 0.0128], ["C", 0.9984, 0.3348, 0.0133], ["Si", 0.1673, 0.6669, 0.0541], ["Si", 0.3331, 0.0007, 0.0543], ["Si", 0.1668, 0.1667, 0.0539], ["Si", 0.3342, 0.5013, 0.054], ["Si", 0.5009, 0.8346, 0.0544], ["Si", 0.5004, 0.3336, 0.0538], ["Si", 0.6667, 0.6663, 0.054], ["Si", 0.8341, 1.0, 0.0542], ["Si", 0.667, 0.1681, 0.0545], ["Si", 0.8331, 0.5008, 0.0539], ["Si", 0.0002, 0.8336, 0.0539], ["Si", 0.9993, 0.3334, 0.0543], ["C", 0.1667, 0.5, 0.0678], ["C", 0.3333, 0.8333, 0.0678], ["C", 0.1667, 1.0, 0.0678], ["C", 0.3333, 0.3333, 0.0678], ["C", 0.5, 0.6667, 0.0678], ["C", 0.5, 0.1667, 0.0678], ["C", 0.6667, 0.5, 0.0678], ["C", 0.8333, 0.8333, 0.0678], ["C", 0.6667, 1.0, 0.0678], ["C", 0.8333, 0.3333, 0.0678], ["C", 0.0, 0.6667, 0.0678], ["C", 0.0, 0.1667, 0.0678], ["Si", 0.1667, 0.5, 0.1086], ["Si", 0.3333, 0.8333, 0.1086], ["Si", 0.1667, 1.0, 0.1086], ["Si", 0.3333, 0.3333, 0.1086], ["Si", 0.5, 0.6667, 0.1086], ["Si", 0.5, 0.1667, 0.1086], ["Si", 0.6667, 0.5, 0.1086], ["Si", 0.8333, 0.8333, 0.1086], ["Si", 0.6667, 1.0, 0.1086], ["Si", 0.8333, 0.3333, 0.1086], ["Si", 0.0, 0.6667, 0.1086], ["Si", 0.0, 0.1667, 0.1086], ["C", 0.1667, 0.6667, 0.1222], ["C", 0.3333, 0.0, 0.1222], ["C", 0.1667, 0.1667, 0.1222], ["C", 0.3333, 0.5, 0.1222], ["C", 0.5, 0.8333, 0.1222], ["C", 0.5, 0.3333, 0.1222], ["C", 0.6667, 0.6667, 0.1222], ["C", 0.8333, 0.0, 0.1222], ["C", 0.6667, 0.1667, 0.1222], ["C", 0.8333, 0.5, 0.1222], ["C", 0.0, 0.8333, 0.1222], ["C", 0.0, 0.3333, 0.1222], ["Si", 0.1667, 0.6667, 0.1629], ["Si", 0.3333, 0.0, 0.1629], ["Si", 0.1667, 0.1667, 0.1629], ["Si", 0.3333, 0.5, 0.1629], ["Si", 0.5, 0.8333, 0.1629], ["Si", 0.5, 0.3333, 0.1629], ["Si", 0.6667, 0.6667, 0.1629], ["Si", 0.8333, 0.0, 0.1629], ["Si", 0.6667, 0.1667, 0.1629], ["Si", 0.8333, 0.5, 0.1629], ["Si", 0.0, 0.8333, 0.1629], ["Si", 0.0, 0.3333, 0.1629], ["C", 1.0, 0.5, 0.1764], ["C", 0.1667, 0.8333, 0.1764], ["C", 0.0, 0.0, 0.1764], ["C", 0.1667, 0.3333, 0.1764], ["C", 0.3333, 0.6667, 0.1764], ["C", 0.3333, 0.1667, 0.1764], ["C", 0.5, 0.5, 0.1764], ["C", 0.6667, 0.8333, 0.1764], ["C", 0.5, 1.0, 0.1764], ["C", 0.6667, 0.3333, 0.1764], ["C", 0.8333, 0.6667, 0.1764], ["C", 0.8333, 0.1667, 0.1764], ["Si", 1.0, 0.5, 0.2172], ["Si", 0.1667, 0.8333, 0.2172], ["Si", 0.0, 0.0, 0.2172], ["Si", 0.1667, 0.3333, 0.2172], ["Si", 0.3333, 0.6667, 0.2172], ["Si", 0.3333, 0.1667, 0.2172], ["Si", 0.5, 0.5, 0.2172], ["Si", 0.6667, 0.8333, 0.2172], ["Si", 0.5, 1.0, 0.2172], ["Si", 0.6667, 0.3333, 0.2172], ["Si", 0.8333, 0.6667, 0.2172], ["Si", 0.8333, 0.1667, 0.2172], ["C", 0.1667, 0.6667, 0.2308], ["C", 0.3333, 0.0, 0.2308], ["C", 0.1667, 0.1667, 0.2308], ["C", 0.3333, 0.5, 0.2308], ["C", 0.5, 0.8333, 0.2308], ["C", 0.5, 0.3333, 0.2308], ["C", 0.6667, 0.6667, 0.2308], ["C", 0.8333, 0.0, 0.2308], ["C", 0.6667, 0.1667, 0.2308], ["C", 0.8333, 0.5, 0.2308], ["C", 0.0, 0.8333, 0.2308], ["C", 0.0, 0.3333, 0.2308], ["H", 0.1667, 0.6667, 0.2539], ["H", 0.3333, 0.0, 0.2539], ["H", 0.1667, 0.1667, 0.2539], ["H", 0.3333, 0.5, 0.2539], ["H", 0.5, 0.8333, 0.2539], ["H", 0.5, 0.3333, 0.2539], ["H", 0.6667, 0.6667, 0.2539], ["H", 0.8333, 0.0, 0.2539], ["H", 0.6667, 0.1667, 0.2539], ["H", 0.8333, 0.5, 0.2539], ["H", 0.0, 0.8333, 0.2539], ["H", 0.0, 0.3333, 0.2539], ["Dy", 0.2616, 0.4349, 0.8228], ["O", 0.8144, 0.6634, 0.6289], ["O", 0.1449, 0.2576, 0.8555], ["O", 0.1661, 0.8212, 0.6268], ["O", 0.9926, 0.9493, 0.9035], ["Dy", 0.4057, 0.6316, 0.7181], ["Dy", 0.8338, 0.5812, 0.7985], ["O", 0.1778, 0.8336, 0.9643], ["O", 0.667, 0.3343, 0.9024], ["O", 0.8428, 0.3889, 0.7464], ["O", 0.5185, 0.8279, 0.856], ["O", 0.0797, 0.2543, 0.9119], ["In", 0.5434, 0.8892, 0.9408], ["O", 0.0706, 0.7504, 0.9107], ["O", 0.6618, 0.3339, 0.6267], ["In", 0.5149, 0.1899, 0.9341], ["In", 0.1598, 0.9377, 0.8048], ["O", 0.9837, 0.4572, 0.9098], ["O", 0.7309, 0.057, 0.7924], ["O", 0.1119, 0.8427, 0.723], ["O", 0.1601, 0.1125, 0.7382], ["O", 0.5355, 0.7727, 0.6822], ["In", 0.8169, 0.8364, 0.9344], ["In", 0.8482, 0.2839, 0.7057], ["O", 0.1766, 0.5532, 0.8457], ["Dy", 0.1327, 0.459, 0.6542], ["O", 0.439, 0.8925, 0.7396], ["O", 0.4359, 0.4668, 0.7444], ["O", 0.3595, 0.7025, 0.9641], ["O", 0.3216, 0.6502, 0.628], ["O", 0.6881, 0.5488, 0.688], ["Dy", 0.1783, 0.6576, 0.9348], ["In", 0.9722, 0.3068, 0.9426], ["Dy", 0.3322, 0.0242, 0.7203], ["O", 0.9846, 0.9829, 0.688], ["Dy", 0.3113, 0.7854, 0.8398], ["O", 0.2804, 0.4636, 0.6897], ["In", 0.2964, 0.754, 0.7731], ["O", 0.34, 0.1996, 0.9076], ["O", 0.829, 0.1739, 0.6259], ["Dy", 0.6299, 0.684, 0.8614], ["O", 0.8353, 0.5818, 0.849], ["Dy", 0.1628, 0.226, 0.6987], ["O", 0.3007, 0.5589, 0.9109], ["O", 0.9774, 0.2412, 0.6793], ["Dy", 0.9408, 0.0926, 0.8795], ["O", 0.8341, 0.6763, 0.9629], ["O", 0.8321, 0.6416, 0.7487], ["Dy", 0.0175, 0.6148, 0.7308], ["Dy", 0.613, 0.6446, 0.6545], ["Dy", 0.9438, 0.8911, 0.7346], ["O", 0.5067, 0.0271, 0.9658], ["Dy", 0.9106, 0.2794, 0.7782], ["O", 0.3138, 0.1611, 0.6854], ["Dy", 0.4941, 0.1784, 0.6557], ["O", 0.7097, 0.9406, 0.9083], ["O", 0.0866, 0.7124, 0.7884], ["O", 0.6766, 0.3462, 0.9628], ["O", 0.3165, 0.14, 0.6265], ["O", 0.1641, 0.3486, 0.9656], ["Dy", 0.643, 0.4284, 0.7298], ["O", 0.4495, 0.4612, 0.8511], ["Dy", 0.1665, 0.9851, 0.9334], ["In", 0.4312, 0.8366, 0.6523], ["Dy", 0.5412, 0.2065, 0.7981], ["O", 0.6687, 0.8433, 0.628], ["In", 0.1323, 0.431, 0.883], ["O", 0.99, 0.4999, 0.6263], ["In", 0.6488, 0.97, 0.7495], ["O", 0.4633, 0.2028, 0.752], ["O", 0.8143, 0.1501, 0.9652], ["O", 0.6941, 0.7023, 0.813], ["In", 0.555, 0.6112, 0.7787], ["O", 0.6692, 0.8316, 0.965], ["O", 0.9993, 0.5046, 0.9643], ["O", 0.165, 0.888, 0.8488], ["O", 0.1528, 0.318, 0.6264], ["O", 0.4932, 0.4944, 0.9634], ["O", 0.3884, 0.6516, 0.7986], ["O", 0.3332, 0.1693, 0.9633], ["In", 0.752, 0.3573, 0.8588], ["O", 0.0021, 0.9958, 0.6262], ["In", 0.9685, 0.776, 0.8743], ["O", 0.8475, 0.1332, 0.7369], ["Dy", 0.8598, 0.0342, 0.6518], ["O", 0.5087, 0.0153, 0.6262], ["O", 0.9778, 0.5055, 0.6889], ["Dy", 0.3553, 0.2297, 0.8603], ["O", 0.3107, 0.1771, 0.8084], ["O", 0.3599, 0.9503, 0.6771], ["O", 0.8079, 0.1937, 0.8659], ["O", 0.4856, 0.4819, 0.6266], ["O", 0.7544, 0.6707, 0.9009], ["Dy", 0.325, 0.3824, 0.9332], ["Dy", 0.8201, 0.5217, 0.9287], ["O", 0.9776, 0.9288, 0.7851], ["In", 0.8106, 0.9258, 0.8083], ["O", 0.8541, 0.9003, 0.8507], ["Dy", 0.1506, 0.9662, 0.6553], ["O", 0.211, 0.6034, 0.7404], ["O", 0.5349, 0.1878, 0.8474], ["O", 0.4559, 0.9833, 0.9104], ["O", 0.6593, 0.7834, 0.7486], ["O", 0.6556, 0.2721, 0.6938], ["O", 0.3667, 0.9375, 0.8014], ["Dy", 0.8225, 0.4973, 0.6549], ["O", 0.0025, 0.9923, 0.9629], ["In", 0.6057, 0.0263, 0.8777], ["In", 0.2946, 0.2638, 0.7672], ["O", 0.1345, 0.3183, 0.785], ["O", 0.7932, 0.3545, 0.8085], ["O", 0.6013, 0.4371, 0.7866]]}, "definitions": "The barrier for holes is the channel's valence edge less the insulator's, and that for electrons is the insulator's conduction edge less the channel's. By our own rule, the glass's valence edge passes over one filled level for every 20 anions, which in oxides usually puts it 0.2 to 0.7 eV under the highest, and with nitrogen can put it further. Its conduction edge passes over up to as many empty levels that are spread over fewer than ten atoms.", "run_times": ["r²SCAN and HSE06 on the channel's crystal in our DFT code (8 atoms): 8 s on 16 vCPUs (Intel Xeon).", "melt, quench and vibrations of the glass with PET-MAD, 6 runs (105 atoms): 1,919 to 2,367 s each on 4 vCPUs (AMD EPYC).", "r²SCAN relaxation of the glass in our DFT code, 6 runs (105 atoms): 134 to 602 s each on 16 vCPUs (AMD EPYC, Intel Xeon).", "levels of the glass in our DFT code, once with HSE06 and twice with dielectric-dependent PBE0, 6 runs (105 atoms): 254 to 641 s each on 16 vCPUs (AMD EPYC, Intel Xeon).", "melt and quench of the insulator on the channel with PET-MAD, 10 runs (280 atoms): 1,009 to 1,487 s each on 16 vCPUs (AMD EPYC).", "r²SCAN relaxation of the stack in our DFT code, 10 runs (376 atoms): 245 to 602 s each on 16 vCPUs (AMD EPYC, Intel Xeon)."]}